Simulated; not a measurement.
{"formula": "AmSbO4", "space_group": "P2_1/c", "property": "relaxed structure and formation energy", "method": {"name": "r²SCAN", "program": "dft", "known_error": "On compounds of Pa to Cm in our tests, with or without rVV10, it missed over 50 measured formation enthalpies by 0.07 to 0.08 eV per atom and 147 volumes by 2.2% on average."}, "notes": ["DFT took every step of the relaxation. No distortion of lower symmetry was looked for, except any that an order of spins or orbitals brings, so the crystal may be unstable against one.", "The values with spin–orbit coupling rest on a further run, with no atom moved and the spins started along c. All the others leave it out. With Pa to Cm we haven't tested the coupling's effect on the formation energy against measurement, and it can differ much between functionals and between programs.", "The hull is built from a list of measured and predicted phases of these elements, in the same method. Most of those were relaxed by a learned potential and then loosely by DFT, which in a few left the potential's cell as it was.", "In our tests the cohesive energies of Th to Cm missed by up to 1 eV per atom.", "The density takes Am's mass number as 243.", "A label such as O1 counts that element's sites, in the structure's order.", "Rough estimates, from structures that learned potentials relaxed, put some other structures of this formula higher, and DFT didn't calculate them.", "Nearly all the compounds of Am from which the hull is built are copies of like elements' compounds, so a missing competing phase is likelier than usual.", "A partly filled 5f shell has several states in r²SCAN, and a calculation can end in one that is up to 0.1 eV per atom above the lowest, with another gap and another ranking of the magnetic orders. In our tests against measurement, r²SCAN bound trivalent americium too weakly, by about 0.8 eV for each Am atom, and tetravalent by 0.4. So it can make americium divalent where it really isn't.", "The moments on americium are the spins alone, without the orbital moment. In trivalent americium, the usual kind, the orbital moment cancels the spin, so americium may really have no moment.", "Americium has no stable isotope, so this crystal is radioactive.", "Its two gaps alone don't show whether spin–orbit coupling has inverted the bands.", "With spin–orbit coupling a gap in r²SCAN is usually too narrow, unless the bands are inverted, so it needn't be nearer the real one than the gap without.", "r²SCAN can choose the wrong magnetic order, or give one to a crystal that really has none."], "caution": "Some of these results are doubtful; see the notes after them.", "values": {"formation_energy_eV_per_atom": -2.351, "energy_above_hull_meV_per_atom": 0, "cohesive_energy_eV_per_atom": 5.05, "band_gap_eV": 0.72, "gap_is_direct": true, "least_direct_gap_eV": 0.72, "density_g_per_cm3": 8.99, "volume_Å3_per_atom": 13.2, "magnetic_order": "antiferromagnetic", "kind_of_order_is_decided_in_this_method": false, "net_moment_μB_per_formula_unit": 0.0, "formation_energy_with_spin_orbit_eV_per_atom": -2.361, "band_gap_with_spin_orbit_eV": 0.35, "dimensions_of_bonding": 3, "is_polar": false, "nearest_neighbours_Å": {"Sb–O": 1.96, "Am–O": 2.32}, "neighbours": {"Am": "8 O at 2.32 to 2.78 Å", "Sb": "6 O at 1.96 to 2.02 Å [SbO₆ octahedron, angles 79 to 100°]", "O1": "1 Sb at 2.01 Å and 3 Am (2 at 2.34 and 1 at 2.51 Å)", "O2": "1 Sb at 1.96 Å and 3 Am (1 at 2.32, 1 at 2.43 and 1 at 2.78 Å)", "O3": "2 Sb at 2.00 and 2.02 Å (145° apart) and 1 Am at 2.46 Å", "O4": "2 Sb at 1.97 and 2.01 Å (137° apart) and 1 Am at 2.73 Å"}, "shortest_distances_of_other_pairs_Å": {"Am–Sb": 3.55, "Sb–Sb": 3.7, "Am–Am": 3.83}, "lowest_mixture_of_other_formulas": [{"formula": "AmSb3O9", "space_group": "Cmcm", "share_of_atoms": 0.542, "formation_energy_eV_per_atom": -1.871, "structure_is_by_analogy": true}, {"formula": "Am3SbO7", "space_group": "Cmcm", "share_of_atoms": 0.458, "formation_energy_eV_per_atom": -2.808, "structure_is_by_analogy": true}], "energy_above_that_mixture_meV_per_atom": -51}, "structure": {"cell": {"a": 7.697, "b": 5.462, "c": 7.656, "beta": 100.29}, "sites": [["Am", "4e", 0.1454, 0.2291, 0.3986], ["Sb", "4e", 0.3371, 0.7327, 0.1976], ["O", "4e", 0.1221, 0.5179, 0.1696], ["O", "4e", 0.1653, -0.003, 0.1322], ["O", "4e", 0.3302, 0.6408, 0.9437], ["O", "4e", 0.4424, 0.0844, 0.8007]], "relaxed_in": "r²SCAN", "before_relaxation": {"source": "a guess, made by putting other elements into another crystal's structure, with its cell estimated from like compounds, by learned potentials and a fit to DFT's volumes", "space_group": "P2_1/c", "cell": {"a": 7.643, "b": 5.48, "c": 7.639, "beta": 99.89}, "sites": [["Am", "4e", 0.1476, 0.2264, 0.3945], ["Sb", "4e", 0.3362, 0.732, 0.1953], ["O", "4e", 0.1174, 0.5221, 0.1728], ["O", "4e", 0.1729, 0.0026, 0.125], ["O", "4e", 0.3296, 0.6289, 0.9414], ["O", "4e", 0.4361, 0.091, 0.8033]]}}, "notes_on_the_results": {"notes": ["Through its 8 O, Am shares edges with 6 Am and 4 Sb, and corners with 2 Sb. Through its 6 O, Sb shares edges with 4 Am, and corners with 2 Am and 4 Sb (Sb–O–Sb 137 to 145°).", "The formation energy is relative to distorted double hcp Am (antiferromagnetic in r²SCAN, unlike the real metal), rhombohedral Sb and O₂ molecules.", "The relaxed crystal is itself among the listed phases, one built by analogy with a form of SmSbO₄.", "The magnetic order is undecided, since the lowest states are too close to rank with confidence.", "The gap depends on the order: in r²SCAN and on the same k-points, another state, with a net moment of 3.0 μB per formula unit, has a gap that is 0.11 eV narrower.", "The band gap is direct, at Γ. r²SCAN puts the filled 5f levels of americium too high and the empty ones too low, so the real gap may be much wider than r²SCAN's, as it was by 1.5 to 2 eV in our tests of three dioxides."]}, "run_times": {"relaxation_and_ground_state": ["r²SCAN single point (24 atoms, 32 k-points, spin-polarised): 60 s on 4 vCPUs (Intel Xeon).", "r²SCAN single point, 19 runs (spin-polarised): from 22 s (24 atoms, 60 k-points, light settings) to 2.4 min (24 atoms, 120 k-points) on 16 vCPUs, summing to 15 min.", "r²SCAN relaxation (24 atoms, 54 k-points, spin-polarised, 8 steps): 2.3 min on 16 vCPUs (Intel Xeon).", "r²SCAN single point with band energies, 3 runs (24 atoms, spin-polarised): from 71 s (48 k-points, bands at 12 k-points) to 4.1 min (120 k-points, bands at 136 k-points) on 16 vCPUs (Intel Xeon), summing to 7.1 min.", "r²SCAN+SOC single point with band energies, 2 runs (24 atoms, 48 k-points): 12 min (bands at 12 k-points) and 18 min (with a search for the band edges over many further k-points) on 16 vCPUs.", "Together these used 15 vCPU-hours."]}}